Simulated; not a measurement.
{"formula": "Sc4Ag3In", "space_group": "R-3m", "property": "plasma frequency and Fermi velocity", "method": {"name": "r²SCAN", "program": "The DFT code and BoltzTraP2 26.3.1", "known_error": "In our tests on 28 metals, its plasma frequencies missed the measured ones by 13% in the median and were mostly too high, most of all in the magnets Fe and FeSn, at 1.7 and 2.6 times the measured."}, "notes": ["BoltzTraP2 interpolated the bands from 2480 irreducible k-points. The sums over the Fermi surface are at 300 K, without spin–orbit coupling. The plasma frequency is Drude's, unscreened. All electrons are taken to have one mean free path λ, which isn't calculated. Correlations that make electrons heavier are left out."], "structure": {"cell": {"a": 4.883, "c": 23.906}, "sites": [["Sc", "6c", 0, 0, 0.1213], ["Sc", "6c", 0, 0, 0.3718], ["Ag", "3a", 0, 0, 0], ["Ag", "6c", 0, 0, 0.2477], ["In", "3b", 0, 0, 0.5]], "relaxed_in": "r²SCAN", "starting_structure": "a calculated one from the Alexandria database"}, "values": {"plasma_frequency_eV": 4.44, "rms_fermi_velocity_1e5_m_per_s": 4.59, "resistivity_times_mean_free_path_1e-16_ohm_m2": 11.8, "lowest_plasma_frequency_eV": 4.29, "highest_plasma_frequency_eV": 4.51, "resistivity_times_mean_free_path_along_best_axis_1e-16_ohm_m2": 11.3, "resistivity_times_mean_free_path_along_worst_axis_1e-16_ohm_m2": 12.7}, "ground_state": {"method": "r²SCAN", "program": "dft", "energy_above_hull_meV_per_atom": 14, "magnetic_order": "none"}, "notes_on_the_results": {"notes": ["The plasma frequency is 4.51 eV in the ab plane and 4.29 along c, with a root mean square of 4.44. On their own k-mesh, these sums have 0.74 states per eV and atom at the Fermi level.", "The resistivity times λ is 11.3 × 10⁻¹⁶ Ω m² in the ab plane and 12.7 along c, with a harmonic mean of 11.8."]}, "run_times": {"this_property": ["r²SCAN single point with band energies (8 atoms, 256 k-points, bands at 58 k-points): 16 s on 4 vCPUs (AMD EPYC).", "r²SCAN single point with band energies, 9 runs (8 atoms, 256 k-points): from 12 s (bands at 144 k-points) to 25 s (bands at 1,240 k-points) on 16 vCPUs (AMD EPYC), summing to 2.6 min.", "BoltzTraP2, band interpolation and Boltzmann transport, 5 runs (8 atoms, 6 bands): from 4 s (58 irreducible k-points) to 40 s (2,480 irreducible k-points) on 4 vCPUs (AMD EPYC), summing to 65 s.", "Together these used 46 vCPU-minutes."]}}